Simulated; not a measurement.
{"formula": "BiPtTeO6", "space_group": "P-31c", "property": "surface energy and work function", "of": {"face": "(1 0 -1 3)", "terminations": ["O, with TeO2 at 0.38 Å beneath it as cut", "O, with PtO2 at 0.38 Å beneath it as cut"]}, "method": {"name": "r²SCAN on a slab", "program": "dft", "known_error": "In our r²SCAN tests, work functions were 0.2 eV too low on average and up to 0.7 (37 faces of 16 crystals), and five elements' mean surface energies within 21% of measurement; compounds' are untested."}, "notes": ["The surface stress is rough: in our test on one face of a metal, it went from 0.8 to 1.9 N/m with the mesh and the thickness.", "The cut parts a slightly buckled plane of atoms, and a face that ends in the whole plane can have very different values.", "The cut breaks 6.6 Bi–O (2.40 Å), 3.3 Pt–O (2.05 Å) and 3.3 Te–O (2.01 Å) bonds per nm², for the two new faces together.", "The slab's two sides differ, so its energy and stress are their means, and any pair of numbers is in the order of the terminations.", "The slab is bare and stoichiometric. A learned potential (PET-OMat) chose its cut and starting positions, from which r²SCAN relaxed it, with its middle held. A reconstruction may have been missed, and no other thickness was tried.", "The values leave out spin–orbit coupling."], "caution": "Some of these results are doubtful; see the notes after them.", "structure": {"cell": {"a": 5.342, "c": 10.027}, "sites": [["Bi", "2b", 0, 0, 0], ["Pt", "2c", "1/3", "2/3", 0.25], ["Te", "2d", "2/3", "1/3", 0.25], ["O", "12i", -0.0051, 0.359, 0.1414]], "relaxed_in": "r²SCAN", "starting_structure": "a calculated one from the Alexandria database", "slab": {"atoms": 72, "thickness_A": 10.8, "surface_cell": {"a": 5.34, "b": 17.33, "gamma": 81.1}}}, "values": {"mean_surface_energy_J_per_m2": 0.45, "work_function_eV": [4.83, 5.61], "mean_tensile_surface_stress_averaged_over_directions_N_per_m": 1.4, "outer_atoms_move_out_from_slab_middle_A": [{"O": -0.1}, {"O": -0.2}]}, "ground_state": {"method": "r²SCAN", "program": "dft", "energy_above_hull_meV_per_atom": 106, "magnetic_order": "none"}, "notes_on_the_results": {"notes": ["Relaxed in a learned potential, the crystal itself gains a little by distorting, which may have lowered this surface energy by up to 0.04 J/m².", "Another cut of this face gives 0.39 J/m², as the mean of its two sides.", "The remaining notes are on the crystal's structure and ground state.", "Spin–orbit coupling takes the ground state's density of states at the Fermi level from 0.20 to 0.28 per eV per atom."]}, "run_times": {"this_property": ["The learned potential PET-OMat, first guess at the structure, which DFT may not use (18 atoms): 8 s on 4 vCPUs (AMD EPYC).", "The learned potential PET-OMat, screening and relaxations of candidate slabs, 4 runs (at most 112 atoms): from 1.7 min (1 face) to 6.6 min (13 faces) on 16 vCPUs, summing to 15 min.", "r²SCAN relaxation in a fixed cell, 4 runs (cell with vacuum): from 59 s (54 atoms, 28 k-points, 7 steps) to 15 min (72 atoms, 21 k-points, 12 steps) on 16 vCPUs, summing to 23 min.", "r²SCAN single point, 7 runs: from 46 s (18 atoms, 1,056 k-points) to 5.5 min (54 atoms, 55 k-points, cell with vacuum) on 16 vCPUs, summing to 17 min.", "Together these used 15 vCPU-hours.", "These runs were for 4 cuts of its faces together."]}}